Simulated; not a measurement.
{"formula": "NbCo3", "space_group": "P6_3mc", "property": "relaxed structure and ground state", "method": {"name": "HSEsol", "program": "dft", "in_general": "The crystal is relaxed with density functional theory in a plane-wave PAW code, using HSEsol, a hybrid of PBEsol with a quarter of exact exchange at short range, with spin. DFT starts from a learned potential's guess (PET-MAD or PET-OMat) where that lies near the starting structure, and from the starting structure too where the guess goes far. A few collinear magnetic orders are tried wherever a moment survives, and the relaxation keeps the starting symmetry unless such an order lowers it. All this is at 0 K, for perfectly ordered crystals, without zero-point energy, spin–orbit coupling, a Hubbard U or long-range dispersion forces. Here r²SCAN relaxes each crystal first and searches its magnetic orders. HSEsol then relaxes it again on a coarser k-mesh, and its energy is corrected to the usual mesh by the change that r²SCAN shows between the two. In HSE06, where we tested it, that leaves an error of about 2 meV per atom in an insulator, and up to 20 in a metal. Where both functionals give a crystal no moments and a gap of over 0.15 eV, and r²SCAN shows that the coarser mesh displaces its structure, that is corrected in the same way.", "caveats": ["In a magnetic alloy or element, HSEsol has several states of the d orbitals, and one of lower symmetry may lie below this one. In our tests in HSE06 one did in four of eight such metals, by 0.04 to 0.21 eV per atom.", "The hcp Co that was compared keeps the crystal's symmetry. In our tests in HSE06, a state of its d orbitals with lower symmetry lay up to 0.11 eV per atom below that, though still above fcc Co.", "HSEsol keeps HSE06's screening length, which HSE06's authors chose partly by its agreement with 13 solids' measured band gaps.", "The real crystal is a Laves phase of the MgNi₂ type, with Co on a quarter of the Nb sites. This is an ordered model of it."]}, "notes": ["HSEsol began from r²SCAN's result, and ran on a coarser k-mesh. Its energy is corrected to the usual mesh by the change that r²SCAN shows between the two, which in a metal leaves it uncertain by 5 to 20 meV per atom.", "The hcp Co that was compared keeps the crystal's symmetry. In our tests in HSE06, a state of its d orbitals with lower symmetry lay up to 0.11 eV per atom below that, though still above fcc Co."], "values": {"volume_Å3_per_atom": 12.69, "density_g_per_cm3": 8.82, "formation_energy_eV_per_atom": 0.015, "band_gap_eV": 0.0, "magnetic_order": "ferromagnetic", "net_spin_moment_μB_per_formula_unit": 6.16, "largest_atomic_spin_moment_μB": 2.24}, "structure": {"cell": {"a": 4.805, "c": 15.24}, "sites": [["Nb", "2a", 0, 0, 0], ["Nb", "2a", 0, 0, 0.1923], ["Nb", "2b", "1/3", "2/3", 0.2584], ["Co", "2b", "1/3", "2/3", 0.4384], ["Co", "2b", "1/3", "2/3", 0.7202], ["Co", "2b", "1/3", "2/3", 0.9747], ["Co", "6c", 0.164, 0.836, 0.8492], ["Co", "6c", 0.4985, 0.5015, 0.5957]], "relaxed_in": "HSEsol", "starting_structure": "a calculated one from the Materials Project", "before_relaxation": {"space_group": "P6_3mc", "cell": {"a": 4.72, "c": 15.472}, "sites": [["Nb", "2a", 0, 0, 0], ["Nb", "2a", 0, 0, 0.19], ["Nb", "2b", "1/3", "2/3", 0.2693], ["Co", "2b", "1/3", "2/3", 0.4484], ["Co", "2b", "1/3", "2/3", 0.7239], ["Co", "2b", "1/3", "2/3", 0.9725], ["Co", "6c", 0.1648, 0.8352, 0.8505], ["Co", "6c", 0.4997, 0.5003, 0.5988]]}}, "notes_on_the_results": {"notes": ["Relaxed NbCo₃: space group P6_3mc, 24 atoms in the primitive cell, 12.69 Å³ per atom, 8.82 g/cm³", "Neighbours: Nb1 has 15 Co at 2.67 to 2.93 Å and 1 Nb at 2.93 Å. Nb2 has 12 Co (3 at 2.75, 3 at 2.81 and 6 at 2.82 Å) and 4 Nb (1 at 2.93 and 3 at 2.95 Å). Nb3 has 13 Co at 2.74 to 2.85 Å and 3 Nb at 2.95 Å. Co1 has 4 Nb (1 at 2.74 and 3 at 2.93 Å) and 12 Co (9 at 2.76 and 3 at 2.83 Å). Co2 has 6 Co (3 at 2.34 and 3 at 2.42 Å) and 6 Nb (3 at 2.81 and 3 at 2.83 Å) [icosahedron]. Co3 has 9 Co (3 at 2.31, 3 at 2.38 and 3 at 2.83 Å) and 3 Nb at 2.80 Å [icosahedron]. Co4 has 8 Co (6 at 2.36 to 2.44 and 2 at 2.76 Å) and 4 Nb (1 at 2.67, 1 at 2.75 and 2 at 2.77 Å) [icosahedron]. Co5 has 7 Co (6 at 2.31 to 2.42 and 1 at 2.76 Å) and 5 Nb (2 at 2.81, 2 at 2.82 and 1 at 2.85 Å) [icosahedron].", "Formation energy: 0.015 eV per atom, from bcc Nb (space group Im-3m) and ferromagnetic fcc Co (space group Fm-3m; HSEsol puts this form 172 meV per atom lower than hcp Co).", "Magnetism: ferromagnetic, with a net moment of 6.16 μB per formula unit (μ₀M = 1.415 T). The moments within atomic spheres, whose radii are about 0.4 of each atom's shortest bond and so grow with it, are Nb1 −0.15, Nb2 0.50, Nb3 0.24, Co1 1.92, Co2 2.24, Co3 2.15, Co4 2.14, Co5 2.11 μB. This order is the lowest that a search in r²SCAN found from 31 collinear starts. In r²SCAN itself, the best order with opposed spins lies 10.7 meV per Co above parallel spins.", "A second start, with a U on the open shells, didn't converge in at least one of the states that were compared. So a lower state may have been missed, which can lie 0.2 eV per atom below this one. In a magnetic alloy or element, HSEsol has several states of the d orbitals, and one of lower symmetry may lie below this one. In our tests in HSE06 one did in four of eight such metals, by 0.04 to 0.21 eV per atom.", "r²SCAN had relaxed the crystal to 12.56 Å³ per atom.", "Band gap (HSEsol): none, so it is a metal."]}, "run_times": {"this_calculation": ["The learned potential PET-OMat, first guess at the structure, which DFT may not use (24 atoms): 7 s on 4 vCPUs (Intel Xeon).", "r²SCAN single point (24 atoms, 50 k-points, spin-polarised): 5.2 min on 4 vCPUs (Intel Xeon).", "r²SCAN single point, 12 runs (24 atoms, 192 k-points, spin-polarised, light settings): 46 s to 8.9 min each on 16 vCPUs, summing to 62 min.", "r²SCAN single point, 2 runs (spin-polarised, light settings): 8.1 min (24 atoms, 192 k-points) and 48 min (48 atoms, 128 k-points) on 32 vCPUs (Intel Xeon).", "r²SCAN relaxation, 5 runs (spin-polarised): from 58 s (24 atoms, 192 k-points, 7 steps) to 2.2 min (48 atoms, 128 k-points, 6 steps) on 16 vCPUs (AMD EPYC), summing to 6.6 min.", "r²SCAN single point, 2 runs (24 atoms): 57 s (192 k-points, light settings) and 1.7 min (32 k-points, spin-polarised) on 4 vCPUs (Intel Xeon).", "r²SCAN single point, 23 runs (spin-polarised): from 19 s (24 atoms, 192 k-points, light settings) to 2.5 min (24 atoms, 484 k-points) on 16 vCPUs, summing to 18 min.", "r²SCAN single point, with its SCF unconverged, 2 runs (spin-polarised, light settings): 8.6 min (24 atoms, 192 k-points) and 9.2 min (48 atoms, 128 k-points) on 16 vCPUs (AMD EPYC).", "HSEsol single point, 3 runs (spin-polarised): from 12 min (24 atoms, 32 k-points) to 99 min (48 atoms, 16 k-points) on 32 vCPUs, summing to 2.1 h.", "HSEsol single point, with its SCF unconverged, 2 runs (48 atoms, 16 k-points, spin-polarised): 4.6 to 6.0 min each on 32 vCPUs (AMD EPYC).", "HSEsol relaxation, 2 runs (spin-polarised): 2.0 h (24 atoms, 32 k-points, 12 steps) and 2.2 h (48 atoms, 16 k-points, 6 steps) on 32 vCPUs (Intel Xeon).", "Together these used 267 vCPU-hours."]}}